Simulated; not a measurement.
{"formula": "BaFeC", "space_group": "P4/nmm", "property": "electric field gradients and quadrupole couplings", "method": {"name": "r²SCAN+rVV10", "program": "dft", "known_error": "In our tests on 74 crystals, none a known magnet or with a U, 83 quadrupole couplings lay typically 10% from the measured ones, but small ones can be far off, and in four salts with nearly degenerate d orbitals Fe's Mössbauer splittings were mostly 1.6 to 3 times too large."}, "notes": ["The gradients are for atoms at rest. Vzz is the tensor's principal value of largest size. A coupling is the size of eQVzz/h, for the isotope's tabulated quadrupole moment Q (Stone, IAEA, INDC(NDS)-0833, 2021).", "The gradients are those of the magnetic state, whose order, uneven filling of the orbitals or slight distortion can give a site a gradient or an asymmetry that the structure's symmetry forbids. Where it makes a site's atoms differ, the largest is given. An NQR line leaves out the hyperfine field of that order, which would split it.", "The remaining notes are on the crystal's structure and ground state.", "r²SCAN puts the magnetic metals Cr, Fe and Co too low in energy beside many of their compounds, so one that has been made can seem unstable, most of all where that element is among its competing phases.", "r²SCAN+rVV10 can give a metal moments that are too large, or that the real one lacks, and can choose the wrong order."], "caution": "Some of these results are doubtful; see the notes after them.", "structure": {"origin_choice": 2, "cell": {"a": 3.571, "c": 9.58}, "sites": [["Ba", "2c", 0.25, 0.25, 0.2796], ["Fe", "2a", 0.75, 0.25, 0], ["C", "2c", 0.25, 0.25, 0.9172]], "relaxed_in": "r²SCAN+rVV10", "starting_structure": "a calculated one from the Alexandria database"}, "values": {"sites": {"Ba": {"Vzz_1e21_V_per_m2": -21.7, "asymmetry": 0.0, "Vzz_axis": "along c (towards a neighbouring C)", "isotope": "137Ba", "quadrupole_coupling_size_MHz": 124, "highest_NQR_line_MHz": 61.8}, "Fe": {"Vzz_1e21_V_per_m2": 5.8, "asymmetry": 0.0}, "C": {"Vzz_1e21_V_per_m2": 1.37, "asymmetry": 0.0}}}, "ground_state": {"method": "r²SCAN+rVV10", "program": "dft", "energy_above_hull_meV_per_atom": 177, "magnetic_order": "antiferromagnetic"}, "notes_on_the_results": {"notes": ["At Fe and C, a coarser mesh of k-points may change the gradient by up to a quarter, or by 0.04 × 10²¹ V/m² where it is small."]}, "run_times": {"this_property": ["r²SCAN+rVV10 single point with electric field gradients, 2 runs (6 atoms, spin-polarised): 30 s (1,568 k-points) and 47 s (3,072 k-points) on 16 vCPUs (AMD EPYC)."]}}